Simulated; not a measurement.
{"film": "amorphous In–Zn oxide (In:Zn = 1:2)", "defect": "one added H", "method": "Plane-wave PAW DFT in VASP 6.6.1, with the potentials In_d, Ga_d_GW, Zn, O and H, at 450 eV, in a periodic amorphous cell of about 72 metal atoms, made self-consistent at the one k-point (¼, ¼, ¼). Each run begins with a rough one in PBEsol, which in a charged cell gives a BRMIX warning, as it starts from neutral atoms. Every run is a single point at a structure that r²SCAN relaxed in our DFT code, in a cell that a learned potential had quenched. A defect's structure is a minimum from a search about one site. It needn't be the lowest there, nor its charge the stable one. The cell has one defect for about 100 O, and a uniform background cancels any charge. Its O are matched to the perfect film's by the least movement, which also names any vacant site, and a distance from the defect is from the nearest of that site and its H. r²SCAN and LAK are meta-GGAs, and HSE06 is a screened hybrid. A shift is a core electron's binding energy, as XPS sees it, less its element's mean in the perfect cell. An initial-state shift has no hole, and is that of the depth of r²SCAN's 1s level, for the metals too. A shift with the hole comes from the cost in total energy of taking an electron from one atom's O 1s, In 3d, Ga 2p or Zn 2p shell and out of the cell, while the valence electrons relax, without spin, and the atoms and the other core electrons are held. That cost less the 1s level's depth is set against its mean over eight O, or two atoms of that metal, drawn at random from the perfect cell, and the difference is added to the initial-state shift. A defect's cell is aligned with the perfect one on the levels of the half of the atoms that lie furthest from the defect. The atoms described are any hydroxyl's O, the nearest metal to any H on metal and, where electrons are trapped, the nearby metal or pair of metals whose spheres gain most s electrons in r²SCAN. Beside an H, those must also match the metals that hold the electrons in our DFT code. If that leaves no O or no metal, the most changed one is added, which is that within 4 Å whose 1s level the defect moves most, up or down. In, Ga and Zn count as bonded to O within 2.65, 2.35 and 2.5 Å, and to H within 2.45, 2.2 and 2.25, and H to O within 1.3.", "film's_making": "The film is modelled by 7 cubic, periodic and stoichiometric cells of 156 atoms, with no surface and no hydrogen of their own. A learned potential cooled each from a melt, at 10 K/ps from 1,900 to 700 K, at no pressure. 1 more of this film's cells was dropped for beginning to crystallise. r²SCAN relaxed the cells to zero pressure, though a cube keeps a shear stress of about 1 GPa, and aged them: it put a vacancy (neutral, and +2) or a proton at each O, or a hydride beside each metal atom, relaxed, undid that and relaxed again, and kept any form that was over 0.04 eV lower with no O–O or metal–metal bond. A wider search can still find lower ones. A sputtered or ALD film isn't made so, and its structure may differ.", "known_errors": "An initial-state shift can have the wrong sign beside a defect: in our first 450 or so defects, r²SCAN's hole added 0.4 to 1.0 eV at a hydroxyl, and took 0.3 to 1.0 eV from a metal with trapped electrons, 0.2 ± 0.1 from a hydride's metal and 0.1 ± 0.2 from an O beside a vacancy. Beside a charged defect that was alone, with no free carriers, the shifts would be roughly 0.2 eV higher for each positive charge and lower for each negative one, which can be 100% of them, and that isn't added. The few drawn atoms leave the zero of the shifts with a hole unsure by about 0.04 eV, or 8% of a shift of 0.5 eV. In five defects' cells, a cutoff of 600 eV or four k-points moved r²SCAN's shifts by at most 0.01 eV, or 2% of their mean size. Between gases, such shifts were within about 5% of those of PySCF with all electrons, though each metal had only two or three gases. No larger cell was tried, and no second code has repeated a film.", "lab_check": "Against hydroxyls' measured O 1s shifts in eight crystalline hydroxides and oxyhydroxides, r²SCAN's were 14% (0.16 eV) off on average, mostly too small, which passes our bar of 25%. LAK's and HSE06's were 12% off. In amorphous InGaZnO₄, ZnGa₂O₄ and ZnAl₂O₄, seven separations of O 1s from a metal's line, less the same in that metal's own oxide, were 92% (0.23 eV) off in r²SCAN, which misses that bar, though the sources themselves scatter by 0.1 to 0.3 eV. The shifts of metal–metal bonds in GaSe and InSe had the right sign and were 33% too small, but are too few for a test. No shift at a vacancy or a hydride was checked.", "series": "XPS shifts: added H atoms in amorphous In–Zn oxide (In:Zn = 1:2)", "cell": {"name": "cell 4, site 88", "atoms_with_no_defect": "In24 Zn48 O84", "side_Å": 12.48, "film's_density_g/cm³": 6.17}, "charge": "−1", "hydrogen_is": "a hydroxyl", "atoms_within_4_Å_of_the_defect_or_described_below,_by_their_numbers_in_this_cell,_xyz_in_Å": "H 156: 0.00 0.00 0.00; O 132: 0.71 -0.17 -0.64; Zn 61: 0.92 -2.21 -0.64; O 128: -1.13 -2.21 -0.31; O 88: -1.06 1.50 2.02; In 10: 2.79 0.06 -0.09; Zn 62: -1.67 1.57 -1.83; O 110: 2.12 0.59 2.02; O 145: -2.66 -0.06 -1.41; Zn 66: -1.65 -1.57 -2.11; In 3: 0.31 0.40 3.07; Zn 37: 0.97 -0.06 -3.01; O 76: 0.13 1.80 -2.63; Zn 30: -0.77 2.97 0.93; O 114: 2.70 -1.95 0.43; O 123: 0.85 3.28 -0.16; O 143: 2.67 0.62 -2.26; In 6: -3.15 -1.66 0.07; O 113: -0.85 -1.32 3.24; O 90: -1.96 3.13 -0.62; In 18: 2.09 2.61 -1.72; O 127: -0.57 -1.05 -3.57; O 119: -3.39 -0.41 1.67; O 152: 1.54 -2.49 -2.47", "about_this_form": ["A wider search in r²SCAN has since found a lower form at this site and charge.", "In r²SCAN this form's highest filled level lies over the conduction edge or within 0.3 eV of it, so in a larger cell the band may take its electrons.", "Its H is bonded as at charge +1, and metals nearby trap the two further electrons. Except in Ga-rich films with no In, such forms nearly always lie over their site's form at +1 in HSE06, even with the Fermi level at the conduction edge."], "atoms": [{"line": "O 1s of atom 132", "is": "a hydroxyl's O", "neighbours_(and_how_many_O_each_metal_has)": "Zn at 2.05 Å (5 O), In at 2.17 Å (6 O), Zn at 2.38 Å (5 O); H at 0.966 Å", "from_the_defect_Å": 0.97, "in_the_perfect_film": "Zn at 2.03 Å (5 O), In at 2.14 Å (6 O), Zn at 2.15 Å (4 O), In at 2.19 Å (5 O)", "moved_from_there_Å": 0.19, "initial-state_shift_in_r²SCAN_eV": 0.35, "of_which_the_change_from_the_perfect_film_eV": 0.81, "shift_with_the_hole_eV": {"r²SCAN": 1.24, "LAK": 1.36, "HSE06": 1.25}}, {"line": "In 3d of atom 6", "is": "a metal with a share of the trapped electrons", "neighbours": "O at 2.05, 2.13 and 2.23 Å; nearest metal Zn at 2.63 Å", "from_the_defect_Å": 3.57, "in_the_perfect_film": "O at 2.09, 2.09, 2.13, 2.17 and 2.19 Å; nearest metal Zn at 2.87 Å", "moved_from_there_Å": 2.3, "s_electrons_gained_in_r²SCAN": 0.21, "initial-state_shift_in_r²SCAN_eV": 0.04, "of_which_the_change_from_the_perfect_film_eV": 0.42, "shift_with_the_hole_eV": {"r²SCAN": -0.62, "LAK": -0.67, "HSE06": -0.72}}], "other_atoms_within_4_Å": {"columns": "the atom (and its neighbours), its distance from the defect in Å, its initial-state shift in r²SCAN, and the change in that from the perfect film, in eV", "rows": ["Zn 61 (5 O) 2.48 -0.46 0.10", "O 128 (InZn3) 2.50 -0.37 0.15", "O 88 (InZn2, was In2Zn) 2.73 -0.27 -0.35", "In 10 (6 O) 2.79 -0.04 0.15", "Zn 62 (4 O) 2.93 0.17 0.13", "O 110 (In2Zn2) 2.99 0.22 0.10", "O 145 (InZn3) 3.01 -0.09 0.04", "Zn 66 (4 O) 3.10 -0.03 0.41", "In 3 (5 O) 3.11 -0.04 -0.02", "Zn 37 (5 O, was 4 O) 3.16 -0.20 0.09", "O 76 (In2Zn2) 3.19 0.30 0.02", "Zn 30 (4 O) 3.21 0.09 -0.04", "O 114 (In2Zn2) 3.36 -0.38 0.14", "O 123 (In2Zn2) 3.40 -0.02 0.04", "O 143 (In2Zn2) 3.55 -0.09 0.09", "O 113 (In2Zn) 3.60 0.10 -0.24", "O 90 (InZn3) 3.75 0.21 0.04", "In 18 (5 O) 3.76 0.35 0.09", "O 127 (InZn3) 3.77 0.12 0.18", "O 119 (InZn3) 3.81 -0.39 0.05", "O 152 (In2Zn) 3.83 -0.41 0.06"]}, "initial-state_shifts_in_r²SCAN_of_the_cell's_83_O_other_than_a_hydroxyl's": {"mean_change_from_the_perfect_film_of_the_13_within_4_Å_eV": 0.03, "greatest_eV": {"here": 0.52, "at_the_same_sites_in_the_perfect_film": 0.57}, "number_over_+0.8_eV": {"here": 0, "at_the_same_sites_in_the_perfect_film": 0}}, "rough_addition_to_the_shifts_beside_the_defect_if_it_were_alone,_with_no_background_or_free_carriers,_as_a_point_charge_in_the_film's_calculated_static_permittivity_eV": -0.19, "mean_seconds_for_one_hole_on_16_vCPUs,_with_the_last_two_starting_from_r²SCAN's_orbitals": {"the start in PBEsol": 190, "r²SCAN": 392, "LAK": 378, "HSE06": 1946}, "run_times": ["r²SCAN ground state, with core levels and field gradients, in VASP, 2 runs (156 to 157 atoms): 675 to 695 s each on 16 vCPUs (AMD EPYC).", "single points with a core hole in r²SCAN, then LAK, then HSE06, in VASP, 2 runs (157 atoms): 2,907 to 2,910 s each on 16 vCPUs (AMD EPYC).", "LAK ground state, with core levels and field gradients, in VASP (157 atoms): 966 s on 16 vCPUs (Intel Xeon).", "HSE06 ground state, with core levels and field gradients, in VASP (157 atoms): 2,823 s on 16 vCPUs (AMD EPYC)."]}